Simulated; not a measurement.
{"formula": "Sr2UMoO6", "space_group": "P2_1/c", "property": "effective masses", "method": {"name": "r²SCAN+U without spin–orbit coupling or phonons, as the bare bands' conductivity masses, averaged over each edge's carriers at 300 K", "program": "The DFT code and BoltzTraP2 26.3.1", "known_error": "We have no test on magnets or on f bands, whose masses depend strongly on the functional and the U."}, "notes": ["A carrier's mass is the harmonic mean over directions.", "The distance to the next band is the least at one k-point, among the states within 0.1 eV of the edge.", "A density-of-states mass is that of one band with both spins which would hold as many carriers.", "The moments are held in their order, which a real crystal may have lost at 300 K. Another order, even of nearly the same energy, can halve or double a heavy mass.", "These masses can depend strongly on the U, and with the same U two codes differed by a quarter in one of our tests. Real carriers in such a crystal may hop as small polarons, which are left out.", "In reality an actinide's 5f bands are much changed by spin–orbit coupling and by correlation, which are left out, so the figures for any edge that is made of them are only a rough guide.", "Coordinates of k are in the reciprocal axes of the conventional cell.", "The remaining notes are on the crystal's structure and ground state.", "The ground state's moments on uranium are the spins alone, without the orbital moments that spin–orbit coupling brings. The real moments on uranium, and their order, may be quite different, or they may vanish.", "The gap in r²SCAN+U may be too narrow, but a U on Mo or W can also open a gap in a crystal that is really a metal.", "r²SCAN+U can choose the wrong magnetic order, or give one to a crystal that really has none."], "caution": "Some of these results are doubtful; see the notes after them.", "values": {"electron_mass_mₑ": 2.8, "electron_masses_by_direction_mₑ": {"along b": 2.5, "at 7° from a": 2.6, "at 7° from the normal to the ab plane": 3.5}, "electron_density_of_states_mass_mₑ": 5.6, "effective_density_of_conduction_states_at_300_K_per_cm3": 3.3e+20, "conduction_bottom_at": "zone-boundary point k = (0.5, 0, −0.5)", "distance_to_the_next_conduction_band_of_its_spin_eV": 0.0, "distance_to_the_conduction_bottom_of_the_other_spin_eV": 0.14, "hole_mass_mₑ": 2.1, "hole_masses_by_direction_mₑ": {"at 16° from the normal to the ab plane": 1.9, "along b": 2.1, "at 16° from a": 2.3}, "hole_density_of_states_mass_mₑ": 3.1, "effective_density_of_valence_states_at_300_K_per_cm3": 1.3e+20, "valence_top_at": "zone-boundary point k = (0.5, 0.5, −0.5)", "distance_to_the_next_valence_band_of_its_spin_eV": 0.0, "distance_to_the_valence_top_of_the_other_spin_eV": 1.97}, "structure": {"cell": {"a": 5.855, "b": 5.929, "c": 10.139, "beta": 125.04}, "sites": [["Sr", "4e", 0.2605, 0.039, 0.7512], ["U", "2a", 0, 0, 0], ["Mo", "2d", 0.5, 0, 0.5], ["O", "4e", 0.1665, 0.026, 0.2514], ["O", "4e", 0.257, 0.7093, 0.0464], ["O", "4e", 0.3356, 0.2103, 0.0429]], "relaxed_in": "r²SCAN+U (U = 1 eV on uranium and 2.7 eV on Mo)", "starting_structure": "a calculated one from the Alexandria database"}, "ground_state": {"method": "r²SCAN+U", "program": "dft", "energy_above_hull_meV_per_atom": 0, "magnetic_order": "ferromagnetic"}, "notes_on_the_results": {"notes": ["Two bands of one spin meet at the conduction bottom, to within 5 meV.", "Two bands of one spin meet at the valence top, to within 5 meV.", "HSE06 puts the conduction bottom at zone-boundary point k = (0, 0.5, 0.5), so the electrons' masses may differ from these.", "The remaining notes are on the crystal's structure and ground state.", "The lowest calculated mixture of competing phases rests on the fitted energy of Mo, with which that metal's compounds are usually off by 0.1 eV for each of its atoms, and seldom by over 0.3. Alloys and other metal-rich compounds of Mo are left out in r²SCAN+U, and one of them might lower the mixture."]}, "run_times": {"this_property": ["r²SCAN+U single point with band energies, 6 runs (20 atoms, 160 k-points, spin-polarised): from 37 s (bands at 63 k-points) to 3.2 min (bands at 320 k-points) on 16 vCPUs, summing to 12 min.", "BoltzTraP2, band interpolation and Boltzmann transport (20 atoms, 24 bands, 586 irreducible k-points): 46 s on 4 vCPUs (AMD EPYC).", "Together these used 3.1 vCPU-hours."]}}